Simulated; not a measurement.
{"formula": "SrNiZnGa", "space_group": "R3m", "property": "plasma frequency and Fermi velocity", "method": {"name": "r²SCAN", "program": "The DFT code and BoltzTraP2 26.3.1", "known_error": "In our tests on 28 metals, its plasma frequencies missed the measured ones by 13% in the median and were mostly too high, most of all in the magnets Fe and FeSn, at 1.7 and 2.6 times the measured."}, "notes": ["BoltzTraP2 interpolated the bands from 264 irreducible k-points. The sums over the Fermi surface are at 300 K, without spin–orbit coupling. The plasma frequency is Drude's, unscreened. All electrons are taken to have one mean free path λ, which isn't calculated. Correlations that make electrons heavier are left out."], "structure": {"cell": {"a": 4.224, "c": 16.293}, "sites": [["Sr", "3a", 0, 0, 0], ["Ni", "3a", 0, 0, 0.1852], ["Zn", "3a", 0, 0, 0.8105], ["Ga", "3a", 0, 0, 0.5192]], "relaxed_in": "r²SCAN", "starting_structure": "a calculated one from the Alexandria database"}, "values": {"plasma_frequency_eV": 5.02, "rms_fermi_velocity_1e5_m_per_s": 6.67, "resistivity_times_mean_free_path_1e-16_ohm_m2": 14.1, "lowest_plasma_frequency_eV": 2.63, "highest_plasma_frequency_eV": 5.86, "resistivity_times_mean_free_path_along_best_axis_1e-16_ohm_m2": 10.8, "resistivity_times_mean_free_path_along_worst_axis_1e-16_ohm_m2": 36.7}, "ground_state": {"method": "r²SCAN", "program": "dft", "energy_above_hull_meV_per_atom": 36, "magnetic_order": "none"}, "notes_on_the_results": {"notes": ["The plasma frequency is 5.86 eV in the ab plane and 2.63 along c, with a root mean square of 5.02. On their own k-mesh, these sums have 0.45 states per eV and atom at the Fermi level.", "The resistivity times λ is 10.8 × 10⁻¹⁶ Ω m² in the ab plane and 36.7 along c, with a harmonic mean of 14.1."]}, "run_times": {"this_property": ["r²SCAN single point with band energies, 3 runs (4 atoms, 675 k-points): from 18 s (bands at 133 k-points) to 27 s (bands at 320 k-points) on 4 vCPUs (AMD EPYC), summing to 67 s.", "BoltzTraP2, band interpolation and Boltzmann transport, 2 runs (4 atoms, 3 bands): 9 s (264 irreducible k-points) and 10 s (133 irreducible k-points) on 4 vCPUs (AMD EPYC).", "Together these used 5.7 vCPU-minutes."]}}